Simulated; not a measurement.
{"formula": "V3Cr3Ga2", "space_group": "R32", "property": "magnetic moments under pressure", "method": {"name": "r²SCAN, from cells of slightly less and more volume with the shape and atoms relaxed, at 0 K", "program": "dft", "known_error": "In our tests of r²SCAN on three strongly magnetic metals, the net moment's fall with pressure was within 12% of the measured one in two of them, but three times too small in YFe₂, and in 29 crystals whose d ln m/d ln V was 1 or more, another meta-GGA found no magnetic order in half, and typically differed by a factor of two in the rest."}, "notes": ["r²SCAN can give V, Cr or Mn moments that are too large, or that the real metal lacks, and may then make it far too soft. In one test, on ten metals in which a third or more of the atoms were of those elements and had at least 1 μB, three bulk moduli were 24 to 43% below the measured ones, and the rest within 18%.", "The remaining notes are on the crystal's structure and ground state.", "r²SCAN puts the magnetic metals Cr, Fe and Co too low in energy beside many of their compounds, so one that has been made can seem unstable, most of all where that element is among its competing phases.", "r²SCAN can give a metal moments that are too large, or that the real one lacks, and can choose the wrong order.", "r²SCAN's large moments on V made several metals' volumes over 5% too large in our tests."], "values": {"log_moment_slope_with_log_volume": 1.62, "hydrostatic_bulk_modulus_GPa": 111}, "structure": {"cell": {"a": 6.796, "c": 8.357}, "sites": [["V", "9d", 0.7463, 0, 0], ["Cr", "9e", 0.2607, 0, 0.5], ["Ga", "6c", 0, 0, 0.2554]], "relaxed_in": "r²SCAN", "starting_structure": "a calculated one from the Open Quantum Materials Database"}, "ground_state": {"method": "r²SCAN", "program": "dft", "energy_above_hull_meV_per_atom": 42, "magnetic_order": "ferrimagnetic"}, "notes_on_the_results": {"notes": ["With 2% less and more volume (steps of 0.02 in ln V), and the shape and atoms relaxed, in the same magnetic order, the pressure changes by +2.33 and −2.13 GPa, which is a bulk modulus of 111 GPa. Each 1% of volume changes a by 0.34% and c by 0.33%.", "The integral of the spin density's size, which is 1.89 μB per atom, changes by −3.31% when squeezed and by +3.16% when stretched, so d ln m/d ln V is 1.62. The net moment changes by −0.046 and +0.046 μB per formula unit."]}, "run_times": {"this_property": ["r²SCAN relaxation in a fixed cell, 5 runs (8 atoms, 864 k-points, spin-polarised): from 18 s (1 step) to 29 s (3 steps) on 16 vCPUs (AMD EPYC), summing to 1.9 min."]}}